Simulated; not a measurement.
{"formula": "Mn6CN", "space_group": "R-3", "property": "relaxed structure and formation energy", "method": {"name": "r²SCAN", "program": "dft", "known_error": "On magnetic metals in our tests, it missed measured formation enthalpies by 0.08 eV per atom and volumes by 2% on average. Its competing phases and elements may have used any of our builds. Put on one zero, their energies agreed within 0.13 meV per atom in nine of ten, but about one magnetic run in fifty ended in another state."}, "notes": ["A learned potential took the relaxation's first steps, and DFT finished it. No distortion of lower symmetry was looked for, except any that an order of spins or orbitals brings, so the crystal may be unstable against one.", "The hull is built from a list of measured and predicted phases of these elements, in the same method. Most of those were relaxed by a learned potential and then loosely by DFT, which in a few left the potential's cell as it was.", "In our tests the cohesive energies of 22 transition metals missed by 0.4 eV per atom on average, and a compound carries its elements' errors in proportion.", "The states at the Fermi level are averaged over about 0.1 eV.", "Our list of phases has no other structure of this formula, so none was compared.", "r²SCAN can give a metal moments that are too large, or that the real one lacks, and can choose the wrong order.", "r²SCAN's large moments on Mn made several metals' volumes over 5% too large in our tests."], "values": {"formation_energy_eV_per_atom": -0.175, "energy_above_hull_meV_per_atom": 57, "cohesive_energy_eV_per_atom": 4.15, "band_gap_eV": 0.0, "states_at_fermi_level_per_eV_per_atom": 0.72, "unenhanced_sommerfeld_coefficient_mJ_per_K2_per_mol_of_atoms": 1.71, "density_g_per_cm3": 6.21, "volume_Å3_per_atom": 11.89, "magnetic_order": "antiferromagnetic", "kind_of_order_is_decided_in_this_method": true, "net_moment_μB_per_formula_unit": 0.0, "dimensions_of_bonding": 3, "is_polar": false, "nearest_neighbours_Å": {"Mn–C": 2.0, "Mn–N": 2.0}, "neighbours": {"Mn": "1 N at 2.00 Å, 1 C at 2.00 Å (N–Mn–C 131°) and 12 Mn at 2.79 to 2.86 Å", "C": "6 Mn at 2.00 Å [CMn₆ octahedron]", "N": "6 Mn at 2.00 Å [NMn₆ octahedron]"}, "lowest_mixture_of_other_formulas": [{"formula": "Mn4C", "space_group": "Pm-3m", "share_of_atoms": 0.625, "formation_energy_eV_per_atom": -0.076, "structure_is_from": "our own calculations"}, {"formula": "Mn3N2", "space_group": "I4/mmm", "share_of_atoms": 0.25, "formation_energy_eV_per_atom": -0.585, "structure_is_from": "the Materials Project"}, {"formula": "Mn4N", "space_group": "Pm-3m", "share_of_atoms": 0.125, "formation_energy_eV_per_atom": -0.31, "structure_is_from": "the Materials Project"}], "energy_above_that_mixture_meV_per_atom": 57}, "structure": {"cell": {"a": 4.918, "c": 13.626}, "sites": [["Mn", "18f", 0.0015, 0.3315, 0.2501], ["C", "3a", 0, 0, 0], ["N", "3b", 0, 0, 0.5]], "relaxed_in": "r²SCAN", "before_relaxation": {"source": "a calculated one from the Alexandria database", "space_group": "R-3", "cell": {"a": 4.656, "c": 13.126}, "sites": [["Mn", "18f", 0.0022, 0.3215, 0.2499], ["C", "3a", 0, 0, 0], ["N", "3b", 0, 0, 0.5]]}}, "notes_on_the_results": {"notes": ["The formation energy is relative to antiferromagnetic δ-Mn (lower in r²SCAN than its usual form), graphite and N₂ molecules.", "In its magnetic order, a distortion strains the crystal by up to 1.7% and shifts atoms by up to 0.06 Å, which is averaged out in the structure that is given. Before that averaging, 1/3 of Mn has 1 N at 2.00 Å, 1/3 has 1 N at 1.96 Å and 1/3 has 1 N at 2.03 Å."]}, "run_times": {"relaxation_and_ground_state": ["The learned potential PET-OMat, first guess at the structure, which DFT may not use (8 atoms): 7 s on 4 vCPUs (AMD EPYC).", "r²SCAN single point, 5 runs (8 atoms): from 6 s (5×5×5 k-mesh, spin-polarised) to 17 s (448 k-points, spin-polarised, light settings) on 4 vCPUs, summing to 59 s.", "r²SCAN single point, 15 runs (spin-polarised): from 8 s (16 atoms, 256 k-points, light settings) to 32 s (16 atoms, 450 k-points) on 16 vCPUs (AMD EPYC), summing to 3.6 min.", "r²SCAN relaxation, 4 runs (spin-polarised): from 13 s (8 atoms, 432 k-points, 6 steps) to 30 s (16 atoms, 200 k-points, 7 steps) on 16 vCPUs (AMD EPYC), summing to 79 s.", "r²SCAN single point with band energies, 2 runs (16 atoms, 450 k-points, bands at 287 k-points, spin-polarised): 51 to 52 s each on 16 vCPUs (AMD EPYC).", "Together these used 1.8 vCPU-hours."]}}